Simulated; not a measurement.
{"material": "amorphous Sb₄₀Se₃₄Te₂₆", "nominal_atomic_percent": {"Sb": 40.0, "Se": 34.0, "Te": 26.0}, "how_its_cells_were_made": "A learned potential (a NEP) cooled 6 melts of about 100 atoms (starting temperature 1200 K) at 0.7 to 2.1 K/ps, under 0.3 GPa, and another, PET-MAD, annealed them. VASP, in r²SCAN+rVV10 without spin, then relaxed each glass's atoms and volume at 0 K. The melts were cooled under a load, which was chosen to bring six trial glasses near their measured densities. So fast a quench leaves more disorder than a real glass has, and the composition may really crystallise or unmix.", "remarks": ["Some of these results are doubtful; see the notes after them."], "cell": "Number 3 of 5. One cell's values scatter about the glass's.", "atoms_in_the_cell": {"Sb": 40, "Se": 34, "Te": 26}, "structure": {"method": "A learned potential's quench, last relaxed in r²SCAN+rVV10 by our DFT code.", "cubic_cell_side_angstrom": 14.884, "positions_angstrom": {"Sb": [[7.98, 7.43, 6.63], [2.64, 12.37, 3.43], [2.06, 4.45, 2.2], [8.34, 6.29, 10.27], [9.8, 6.82, 3.13], [14.41, 13.51, 6.7], [0.61, 6.14, 9.22], [4.22, 9.18, 3.56], [4.45, 5.91, 12.36], [10.32, 4.33, 6.53], [10.86, 10.88, 14.0], [5.34, 13.25, 7.08], [2.54, 9.37, 7.51], [11.17, 10.44, 2.83], [12.7, 6.67, 12.31], [6.35, 2.13, 12.21], [10.94, 10.82, 6.36], [6.84, 13.06, 3.05], [2.58, 12.62, 9.7], [12.6, 14.22, 10.46], [0.74, 12.86, 13.65], [4.19, 1.96, 6.67], [8.77, 2.48, 2.63], [4.41, 14.72, 14.86], [0.48, 2.41, 6.94], [0.38, 10.02, 0.7], [2.51, 5.85, 5.56], [13.04, 3.02, 10.68], [1.21, 2.28, 13.7], [14.23, 7.86, 2.65], [5.78, 5.09, 1.32], [11.59, 14.76, 2.83], [0.72, 9.56, 11.34], [12.75, 4.11, 2.85], [8.06, 8.05, 14.64], [9.99, 13.64, 13.44], [0.43, 0.83, 3.39], [8.9, 0.44, 10.09], [7.23, 10.15, 11.28], [9.36, 14.37, 6.48]], "Se": [[2.91, 10.97, 1.18], [9.46, 0.27, 1.38], [9.08, 8.96, 4.8], [6.68, 8.18, 9.58], [2.64, 3.65, 8.02], [0.53, 3.91, 4.41], [11.92, 8.42, 1.37], [0.18, 13.09, 3.13], [6.79, 7.4, 2.09], [13.41, 1.32, 1.53], [10.12, 6.65, 8.02], [2.42, 1.34, 0.94], [12.95, 10.31, 4.83], [1.91, 10.08, 4.54], [2.43, 0.3, 5.77], [10.02, 13.0, 10.9], [11.2, 4.72, 11.49], [4.8, 14.65, 2.56], [6.0, 1.86, 14.76], [8.74, 10.42, 0.77], [12.1, 12.84, 7.72], [5.72, 11.23, 4.58], [0.67, 11.13, 8.74], [4.62, 11.23, 8.78], [0.76, 8.25, 13.75], [13.47, 0.74, 5.38], [9.84, 12.56, 4.65], [4.42, 4.18, 3.43], [10.59, 2.13, 4.42], [2.11, 6.94, 3.15], [4.82, 0.44, 8.71], [11.33, 1.41, 9.17], [14.14, 5.68, 1.14], [0.69, 7.48, 6.67]], "Te": [[3.19, 3.36, 11.84], [6.38, 4.93, 8.63], [7.1, 5.13, 13.03], [2.94, 7.96, 10.02], [7.27, 12.73, 13.71], [12.4, 12.4, 1.14], [7.89, 12.49, 8.04], [10.31, 4.42, 1.15], [3.51, 6.33, 0.11], [9.7, 8.93, 11.85], [0.23, 0.25, 8.99], [8.1, 2.87, 8.0], [2.03, 0.1, 12.18], [7.06, 0.29, 5.0], [8.08, 5.14, 4.84], [13.41, 4.36, 7.93], [12.86, 0.86, 12.84], [4.75, 7.79, 6.03], [13.55, 11.67, 12.15], [2.89, 11.42, 12.36], [5.69, 9.03, 13.43], [13.38, 8.01, 9.84], [12.1, 6.25, 4.77], [9.16, 1.89, 12.46], [6.18, 14.13, 11.54], [0.2, 5.17, 12.09]]}}, "density": {"method": "The volume that VASP's r²SCAN+rVV10 gave after the learned potential's quench.", "known_error": "It was about 4% under the measured density in 32 chalcogenide glasses and films.", "g_per_cm3": 5.48}, "thermal_conductivity": {"method": "Calculated by the harmonic theory of Allen and Feldman, in r²SCAN+rVV10 without spin, by our plane-wave PAW DFT code. That relaxed the cell's atoms again at its volume, to 0.003 eV/Å, and found its force constants by perturbation theory, at 300 eV and Γ. They were interpolated to 4×4×4 wavevectors, with the long-ranged forces of the Born charges. A mode's diffusivity sums its couplings to the others by the heat flux, and we gave that sum's delta function a Gaussian's standard deviation of 0.3 meV, which is four spacings of the lower half of the modes. The modes have Bose–Einstein statistics, and the structure is frozen at every temperature. Anharmonicity, the long free paths of sound waves, any electrons' heat and a film's interfaces are left out.", "known_error": "It usually reads low, and it failed its check on changes. For about 35 chalcogenide glasses and films at room temperature, it gave a median of about 0.75 of the measured value, and 0.6 to 1.15 for eight in ten. Most bulk selenides read about 0.7, as did Ge₂Sb₂Te₅, the best-measured film, while one laboratory's films and two Te-rich glasses mostly read high. It followed the changes among bulk Ge–Ga–Se glasses, but among like tellurides it did worse than assuming none. Other temperatures are unchecked, and many such glasses soften or crystallise below 600 K.", "at_300_k_w_per_m_k": 0.185, "along_x_y_and_z_at_300_k_w_per_m_k": [0.169, 0.219, 0.166], "by_temperature_w_per_m_k": {"100 K": 0.167, "150 K": 0.177, "200 K": 0.182, "250 K": 0.184, "300 K": 0.185, "400 K": 0.186, "500 K": 0.186, "600 K": 0.187}}, "dielectric_response": {"method": "Perturbation theory in r²SCAN+rVV10 by our DFT code, on one shifted k-point, with the ions' part from the harmonic modes at Γ. One soft mode can dominate that part in a cell.", "known_error": "These weren't checked against measurements, and defect levels in a quenched cell's gap can inflate them. In 99 chalcogenide cells the electronic constant was a median 6% above that of a method in VASP, and the static one 9%. In this cell, the program warned that the k-points may be too few for this response.", "electronic_dielectric_constant": 15.0, "static_dielectric_constant": 44.6, "mean_born_charges_e": {"Sb": 3.67, "Se": -2.68, "Te": -2.15}}, "notes_on_the_results": {"remarks": ["1 of the 6 melts showed Bragg peaks at first, and ended amorphous only when cooled again, faster.", "1 of the 6 melts ended with crystallites or stacked layers, and is left out."]}, "run_times": ["r²SCAN+rVV10 relaxation, perturbation theory with a field and Allen–Feldman sums in our DFT code (100 atoms): 2,815 s on 16 vCPUs (AMD EPYC)."]}